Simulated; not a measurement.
{"formula": "C14H20O2", "space_group": "P2_1/c", "property": "refractive index and optical absorption", "method": {"name": "r²SCAN+rVV10 by independent particles, moved to HSE06's gap, without excitons, local fields, phonons or spin–orbit coupling", "program": "dft", "known_error": "In our tests on three crystals of molecules or rare-gas atoms the refractive index was 6 to 9% too high, partly because their relaxed cells are denser than the measured ones."}, "notes": ["Local fields, which are strong in a molecule or a molecular ion, would lower the index most along its bonds, and can halve the birefringence, though they hardly changed a carbonate's.", "The onsets rest on HSE06's gap, which is too narrow in such crystals, and leave out excitons, which lower a real edge and so take back much of that error, or reverse it. In our two tests, that gap lay 0.3 and 0.4 eV above the measured edge of absorption.", "Coordinates of k are in the reciprocal axes of the conventional cell."], "caution": "Some of these results are doubtful; see the notes after them.", "structure": {"cell": {"a": 6.649, "b": 10.103, "c": 10.972, "beta": 121.41}, "sites": [["C", "4e", 0.0553, 0.2678, 0.2412], ["C", "4e", 0.0633, 0.6005, 0.6127], ["C", "4e", 0.1433, 0.7994, 0.232], ["C", "4e", 0.1572, 0.0516, 0.9624], ["C", "4e", 0.2191, 0.67, 0.1928], ["C", "4e", 0.2327, 0.5506, 0.5731], ["C", "4e", 0.3514, 0.6432, 0.871], ["H", "4e", -0.0096, 0.1976, 0.1533], ["H", "4e", 0.0735, 0.6286, 0.0937], ["H", "4e", 0.117, 0.1442, 0.7127], ["H", "4e", 0.2069, 0.2227, 0.3344], ["H", "4e", 0.2692, 0.5977, 0.2779], ["H", "4e", 0.2942, 0.0811, 0.9423], ["H", "4e", 0.3003, 0.551, 0.8998], ["H", "4e", 0.3691, 0.6854, 0.1799], ["H", "4e", 0.4015, 0.7141, 0.9574], ["H", "4e", 0.5037, 0.6242, 0.8612], ["O", "4e", 0.4331, 0.5955, 0.6278]], "relaxed_in": "r²SCAN+rVV10", "starting_structure": "a measured one from the Crystallography Open Database"}, "values": {"refractive_index_at_long_wavelengths": 1.66, "electronic_permittivity": 2.75, "refractive_index_at_589_nm": 1.7, "refractive_index_at_589_nm_by_polarisation": {"along c": 1.57, "along b": 1.63, "perpendicular to the bc plane": 1.89}, "birefringence_at_long_wavelengths": 0.263, "birefringence_at_589_nm": 0.323, "abbe_number": 20, "onset_of_direct_absorption_at_1_per_μm_eV": 3.97, "onset_above_band_gap_eV": 1.0, "onset_of_direct_absorption_at_10_per_μm_eV": 4.37, "direct_absorption_at_589_nm_per_μm": 0, "efficiency_of_an_ideal_solar_cell_0.5_μm_thick_by_direct_absorption_percent": 0.8}, "ground_state": {"method": "r²SCAN+rVV10", "program": "dft", "energy_above_hull_meV_per_atom": 141, "magnetic_order": "none"}, "notes_on_the_results": {"notes": ["Every transition is moved up by 1.28 eV, which makes the least direct gap 3.06 eV, as in HSE06. The band gap in HSE06 is 2.97 eV, and without phonons nothing is absorbed between the two.", "The transition across r²SCAN+rVV10's least direct gap, at a point near k = (0.46, 0, −0.64), is forbidden or nearly so: its Kane energy 2|p|²/m is under 0.01 eV. The first transition at that point whose mean Kane energy is 1 eV or more lies 1.44 eV higher.", "Direct absorption that is under 1 per μm, but can still matter in a thick piece, begins at the least direct gap of 3.06 eV.", "Some polarisation reaches 1 per μm at 3.54 eV, but from 3.63 to 3.96 eV none does, and only at 4.02 eV do they all. The first polarisation lies at 14° from a and the last at 4° from c, 68° apart. In between, the strongest absorption falls back to 0.00 per μm, at 3.82 eV.", "Up to 10 eV, the mean ε₂, smoothed by 0.1 eV, has 6 peaks, of which the lowest in energy and the most prominent are 7.3 at 4.5 eV, 0.48 at 5.4 eV, 3.0 at 7.0 eV and 2.0 at 7.5 eV.", "Sunlight (AM1.5G) offers 2.1 mA/cm² above the band gap of 2.97 eV, of which a film 500 nm thick on a mirror, with no reflection at its front, absorbs 0.3 by direct transitions. With only the radiative loss of a perfect absorber with that gap, a film's efficiency would be 0.8%.", "A weaker band lies below the main absorption, and the onset at 1 per μm may be either's.", "The remaining notes are on the crystal's structure and ground state.", "The crystal's relaxation moved far from the starting structure.", "Its volume ends 7% smaller and its cell's c ends 7% shorter than in the measured structure from which it began. The calculation leaves out thermal and zero-point expansion.", "In our tests on crystals of molecules, so narrow a gap in r²SCAN+rVV10 was typically 25 to 40% narrower than HSE06's, which may itself be too narrow."]}, "run_times": {"this_property": ["HSE06 single point with band energies (72 atoms, 20 k-points, bands at 8 k-points): 35 s on 32 vCPUs (Intel Xeon).", "r²SCAN+rVV10 single point with independent-particle optics (72 atoms, 36 k-points, 249 bands, k·p interpolation between the k-points): 61 s on 16 vCPUs (Intel Xeon).", "r²SCAN+rVV10 single point with independent-particle optics (72 atoms, 36 k-points, 1 k-point for the optics, 91 empty bands): 32 s on 16 vCPUs (Intel Xeon).", "Together these used 43 vCPU-minutes."]}}